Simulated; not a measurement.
{"formula": "Co3Ru", "space_group": "I4/mmm", "property": "magnetic ground state among collinear orders", "method": {"name": "r²SCAN", "program": "dft", "known_error": "On metals of V to Ni other than oxides and halides in our tests, it told rightly whether a magnet has a net moment or is an antiferromagnet in 82 of 96, made strong magnets' net moments 14% too large on average, and gave moments to 13 of 22 that have no magnetic order. Its competing phases and elements may have used one too. Put on one zero, their energies agreed within 0.13 meV per atom in nine of ten, but about one magnetic run in fifty ended in another state."}, "notes": ["The moments are spins alone, and a site's is that within a sphere whose radius is about 0.4 of its atom's shortest bond.", "A label such as Co1 counts that element's sites, in the structure's order.", "Moments that are too large can reverse the polarisation's sign, as they do in iron.", "r²SCAN puts the magnetic metals Cr, Fe and Co too low in energy beside many of their compounds, so one that has been made can seem unstable, most of all where that element is among its competing phases.", "In our tests r²SCAN made most magnetic metals' net moments too large, a few by over half. A weak moment can be several times too large, and even a large one may not be real."], "caution": "Some of these results are doubtful; see the notes after them.", "values": {"magnetic_order": "ferromagnetic", "kind_of_order_is_decided_in_this_method": true, "net_moment_μB_per_formula_unit": 7.11, "magnetisation_T": 1.74, "site_moments_μB": {"Co1": 2.06, "Co2": 2.03, "Ru": 1.3}, "spin_polarisation_at_fermi_level_percent": -34, "list_of_orders": [{"order": "parallel spins", "energy_meV_per_magnetic_atom": 0}, {"order": "spins opposed in half of the Co1–Co2 pairs at 2.56 Å, none of the Co2–Co2 pairs at 2.58 Å and all of the Co1–Ru pairs at 3.59 Å (0.5 μB on Ru)", "energy_meV_per_magnetic_atom": 119}, {"order": "spins opposed in half of the Co1–Co2 pairs at 2.56 Å, all of the Co2–Co2 pairs at 2.58 Å and none of the Co1–Ru pairs at 3.59 Å (0.9 μB on Ru)", "energy_meV_per_magnetic_atom": 128}, {"order": "spins opposed in all of the Co1–Co2 pairs at 2.56 Å, none of the Co2–Co2 pairs at 2.58 Å and all of the Co1–Ru pairs at 3.59 Å (0.4 μB on Ru)", "energy_meV_per_magnetic_atom": 178}]}, "structure": {"cell": {"a": 3.637, "c": 7.188}, "sites": [["Co", "2a", 0, 0, 0], ["Co", "4d", 0, 0.5, 0.25], ["Ru", "2b", 0, 0, 0.5]], "relaxed_in": "r²SCAN", "starting_structure": "a calculated one from the Open Quantum Materials Database"}, "ground_state": {"method": "r²SCAN", "program": "dft", "energy_above_hull_meV_per_atom": 139}, "notes_on_the_results": {"notes": ["By their coarse meshes of k-points, the list's energies can be several meV off.", "The polarisation is averaged over about 0.1 eV, and is negative since it favours the minority spin.", "Learned potentials relaxed some other structures of this formula and put them higher, and DFT didn't calculate them, so one may still be lower.", "This is the lowest state found from 15 collinear starts. The list's distances and energies, per Co or Ru atom, are from rougher runs with fewer k-points, on the structure relaxed from parallel spins. With the two compared states relaxed and with the full k-points, the best other state lies 109 meV per Co or Ru atom higher. The list leaves out further states, from +135 up.", "The ground state leaves out spin–orbit coupling, which is strong on Ru, and can change or remove the moments, and with them the order and any gap."]}}